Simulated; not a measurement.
{"formula": "In3HfF7", "space_group": "Cm", "property": "spin–orbit splittings at the band edges", "method": {"name": "r²SCAN with spin–orbit coupling", "program": "dft", "known_error": "In our tests on 11 semiconductors with no atom heavier than tellurium, r²SCAN's split-off energies were typically 5% under the measured ones (in Carrier and Wei, arXiv:cond-mat/0403409), while its gaps are usually too narrow, and its spin splittings have had only one test against measurement (Sakano et al., arXiv:1205.3005)."}, "notes": ["The bands, and so the gap, were made self-consistent with spin–orbit coupling, with no atom moved.", "Coordinates of k are in the reciprocal axes of the conventional cell.", "The remaining notes are on the crystal's structure and ground state.", "The gap of a halide in r²SCAN is typically 25 to 35% too narrow, by our tests."], "caution": "The crystal's structure or ground state is in some doubt; see the notes after the results.", "structure": {"cell": {"a": 8.403, "b": 8.125, "c": 7.126, "beta": 115.85}, "sites": [["In", "2a", 0, 0, 0], ["In", "4b", 0.0186, 0.2328, 0.5339], ["Hf", "2a", 0.5447, 0, 0.1023], ["F", "2a", 0.018, 0, 0.3307], ["F", "2a", 0.4137, 0, 0.2831], ["F", "2a", 0.6963, 0, 0.9519], ["F", "4b", 0.197, 0.3234, 0.3047], ["F", "4b", 0.3905, 0.1781, 0.9299]], "relaxed_in": "r²SCAN", "starting_structure": "a calculated one from the Alexandria database"}, "values": {"r²SCAN_gap_without_the_coupling_eV": 2.66, "r²SCAN_gap_with_the_coupling_eV": 2.64, "valence_top_at": "near k = (0.44, 0.48, 0)", "conduction_bottom_at": "near k = (0.96, 0, −0.33)", "valence_spin_splitting_meV": 0, "valence_spin_splitting_coefficient_α_eV_Å": "under 0.05", "conduction_spin_splitting_meV": 7}, "ground_state": {"method": "r²SCAN", "program": "dft", "energy_above_hull_meV_per_atom": 56, "magnetic_order": "none"}, "notes_on_the_results": {"notes": ["Without the coupling, neither edge is a threefold level that lies clear of the other bands, so no split-off energy is given.", "Spins at the valence edge: the band's two branches lie within 1 meV of each other. Near the zone-boundary point k = (0.5, 0.5, 0) they have no splitting that is linear in k, or one with a coefficient under 0.05 eV Å. The fit gives about 0.024, which is too small to be resolved here.", "Spins at the conduction edge: the band's two branches lie 6.5 meV apart. The edge lies 0.151 Å⁻¹ from the zone-boundary point k = (1, 0, −0.5), where time reversal makes them meet, and 15 meV lower than the band there. That is more than the splitting, so the edge has been moved by something else, and no linear coefficient describes it.", "The remaining notes are on the crystal's structure and ground state.", "The crystal's relaxation moved far from the starting structure."]}, "run_times": {"this_property": ["r²SCAN+SOC single point with band energies (11 atoms, 45 k-points, with a search for the band edges over many further k-points): 36 s on 16 vCPUs (AMD EPYC)."]}}